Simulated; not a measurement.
{"formula": "W3MoSe8", "space_group": "P-6m2", "property": "barrier to an ion's migration", "of": {"ion": "Se", "charge": -2, "mechanism": "interstitial", "path": "the easiest"}, "method": {"name": "a search for hops in the learned potential PET-MAD, which gave no path to be calculated in r²SCAN+rVV10", "program": "UPET 0.3.1 and ASE 3.30", "known_error": "For insulators' own interstitials we have compared only four barriers with measurements, and plain r²SCAN was 0.2 to 0.4 eV too low for F in three fluorites, and 0.06 for Ag in AgBr."}, "notes": ["Within one search, any second potential only recalculates the energies, with no atom moved, and its figures aren't given here.", "The values leave out spin–orbit coupling."], "caution": "The crystal's structure or ground state is in some doubt; see the notes after the results.", "values": {"barrier_eV": null}, "structure": {"cell": {"a": 3.301, "c": 26.271}, "sites": [["W", "1a", 0, 0, 0], ["W", "2h", "1/3", "2/3", 0.2502], ["Mo", "1b", 0, 0, 0.5], ["Se", "2g", 0, 0, 0.1869], ["Se", "2g", 0, 0, 0.3136], ["Se", "2h", "1/3", "2/3", 0.0634], ["Se", "2h", "1/3", "2/3", 0.4369]], "relaxed_in": "r²SCAN+rVV10", "starting_structure": "an ordered model of a disordered alloy, made by putting other elements into a structure from the Materials Project or the Crystallography Open Database and relaxing it with the learned potential PET-OMat"}, "ground_state": {"method": "r²SCAN+rVV10", "program": "dft", "energy_above_hull_meV_per_atom": 1, "magnetic_order": "none"}, "notes_on_the_results": {"notes": ["No barrier is given, since in the learned potential PET-MAD the atoms round the interstitial rearrange too far for it to be followed from site to site. That rests on structures that the potential relaxed and DFT didn't.", "The remaining notes are on the crystal's structure and ground state.", "At its size, the gap in r²SCAN+rVV10 is typically 20 to 40% too narrow, by our tests, and can be under half the real one."]}, "run_times": {"this_property": ["The learned potential PET-MAD, relaxations and nudged elastic bands for an interstitial's hops, unfinished (109 atoms): 3.7 min on 16 vCPUs (AMD EPYC)."]}}